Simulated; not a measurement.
{"formula": "ScCu2Ga2", "space_group": "Immm", "property": "electric field gradients and quadrupole couplings", "method": {"name": "r²SCAN", "program": "dft", "known_error": "In our tests on 74 crystals, 83 quadrupole couplings of various elements lay typically 10% from the measured ones, and within 25% four times in five, though small ones can be far off."}, "notes": ["The gradients are for atoms at rest. Vzz is the tensor's principal value of largest size. A coupling is the size of eQVzz/h, for the isotope's tabulated quadrupole moment Q (Stone, IAEA, INDC(NDS)-0833, 2021)."], "caution": "Some of these results are doubtful; see the notes after them.", "values": {"sites": {"Sc": {"Vzz_1e21_V_per_m2": -2.85, "asymmetry": 0.04, "isotope": "45Sc", "quadrupole_coupling_size_MHz": 15.2, "highest_NQR_line_MHz": 3.25}, "Cu": {"Vzz_1e21_V_per_m2": 1.79, "asymmetry": 0.26, "Vzz_axis": "along a", "isotope": "63Cu", "quadrupole_coupling_size_MHz": 9.55, "highest_NQR_line_MHz": 4.83}, "Ga": {"Vzz_1e21_V_per_m2": 7.18, "asymmetry": 0.58, "isotope": "69Ga", "quadrupole_coupling_size_MHz": 29.7, "highest_NQR_line_MHz": 15.6}}}, "structure": {"cell": {"a": 3.24, "b": 4.18, "c": 11.264}, "sites": [["Sc", "2a", 0, 0, 0], ["Cu", "4j", 0.5, 0, 0.2227], ["Ga", "4i", 0, 0, 0.3892]], "relaxed_in": "r²SCAN", "starting_structure": "a calculated one from the Alexandria database"}, "ground_state": {"method": "r²SCAN", "program": "dft", "energy_above_hull_meV_per_atom": 37, "magnetic_order": "none"}, "notes_on_the_results": {"notes": ["By Löwdin's projections, Cu's d orbitals hold 9.72 electrons, and dxy + dx²−y² − (dxz + dyz)/2 − dz² is −0.04, with z along the axis of Vzz. These counts move charge from anions to cations, so they compare only between sites with like neighbours, and to about 0.03 electron. A positive imbalance makes Vzz more positive, but uneven p orbitals, which aren't counted, often outweigh it.", "At Sc and Ga, a coarser mesh of k-points may change the gradient by up to a quarter, or by 0.04 × 10²¹ V/m² where it is small."]}, "run_times": {"this_property": ["r²SCAN single point with electric field gradients (5 atoms, 6,000 k-points): 21 s on 16 vCPUs (Intel Xeon).", "r²SCAN single point with electric field gradients (5 atoms, 2,560 k-points): 26 s on 4 vCPUs (AMD EPYC).", "r²SCAN single point (5 atoms, 1,125 k-points): 20 s on 4 vCPUs (AMD EPYC).", "Together these used 8.7 vCPU-minutes."]}}